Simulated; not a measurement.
{"formula": "Ni(NO3)2", "space_group": "R-3", "property": "relaxed structure and formation energy", "method": {"name": "r²SCAN+U (U = 2.4 eV on Ni)", "program": "dft", "known_error": "On oxides and halides with a U in our tests, it missed measured formation enthalpies by 0.03 eV per atom and volumes by 1% on average. Its competing phases and elements may have used any of our builds. Put on one zero, their energies agreed within 0.13 meV per atom in nine of ten, but about one magnetic run in fifty ended in another state."}, "notes": ["A learned potential took the relaxation's first steps, and DFT finished it. No distortion of lower symmetry was looked for, except any that an order of spins or orbitals brings, so the crystal may be unstable against one.", "The hull is built from a list of measured and predicted phases of these elements, in the same method. Most of those were relaxed by a learned potential and then loosely by DFT, which in a few left the potential's cell as it was.", "The energies of the metals with a U, and of O₂, F₂ and Cl₂, each have a shift that is fitted to measured formation enthalpies.", "A label such as Ni1 counts that element's sites, in the structure's order.", "The formation energy is relative to Ni's fitted energy, N₂ molecules and O₂'s fitted energy.", "In our tests on oxides of divalent Mn or Ni, the gap in r²SCAN with a U was mostly too narrow, by up to 1.8 eV.", "r²SCAN+U can choose the wrong magnetic order, or give one to a crystal that really has none."], "caution": "Some of these results are doubtful; see the notes after them.", "structure": {"cell": {"a": 10.371, "c": 12.689}, "sites": [["Ni", "3a", 0, 0, 0], ["Ni", "9e", 0.5, 0, 0], ["N", "6c", 0, 0, 0.3334], ["N", "18f", 0.0449, 0.2758, 0.1162], ["O", "18f", 0.0109, 0.6368, 0.6207], ["O", "18f", 0.0063, 0.883, 0.6666], ["O", "18f", 0.0331, 0.6037, 0.1425], ["O", "18f", 0.068, 0.1686, 0.1125]], "relaxed_in": "r²SCAN+U (U = 2.4 eV on Ni)", "before_relaxation": {"source": "a calculated one from the Open Quantum Materials Database", "space_group": "R-3", "cell": {"a": 10.205, "c": 12.457}, "sites": [["Ni", "3a", 0, 0, 0], ["Ni", "9e", 0.5, 0, 0], ["N", "6c", 0, 0, 0.3344], ["N", "18f", 0.0436, 0.2753, 0.1167], ["O", "18f", 0.0092, 0.6301, 0.622], ["O", "18f", 0.0102, 0.882, 0.6657], ["O", "18f", 0.0385, 0.6086, 0.1421], ["O", "18f", 0.071, 0.1677, 0.1147]]}}, "values": {"formation_energy_eV_per_atom": -0.601, "energy_above_hull_meV_per_atom": 0, "band_gap_eV": 3.55, "gap_is_direct": false, "least_direct_gap_eV": 3.79, "density_g_per_cm3": 3.08, "volume_Å3_per_atom": 10.94, "magnetic_order": "ferromagnetic", "kind_of_order_is_decided_in_this_method": false, "net_moment_μB_per_formula_unit": 2.0, "dimensions_of_bonding": 3, "is_polar": false, "nearest_neighbours_Å": {"N–O": 1.25, "Ni–O": 2.04}, "neighbours": {"Ni1 and Ni2": "6 O at 2.04 to 2.10 Å [NiO₆ octahedron, angles 78 to 102°]", "N1 and N2": "3 O at 1.25 Å", "O1, O2, O3 and O4": "1 N at 1.25 Å and 1 Ni at 2.04 to 2.10 Å (N–O–Ni 124 to 130°)"}, "lowest_mixture_of_other_formulas": [{"formula": "N2O4", "space_group": "Im-3", "share_of_atoms": 0.667, "formation_energy_eV_per_atom": -0.275, "structure_is_from": "the Materials Project"}, {"formula": "Ni7O8", "space_group": "Fm-3m", "share_of_atoms": 0.238, "formation_energy_eV_per_atom": -1.166, "structure_is_from": "our own calculations"}, {"formula": "O2", "share_of_atoms": 0.095}], "energy_above_that_mixture_meV_per_atom": -140}, "measured": ["Measured on Ni(NO3)2 (phase not stated): formation enthalpy -428 kJ/mol.", "Measured on Ni(NO3)2 (phase not stated): formation enthalpy -430 kJ/mol (298 K).", "Measured on Ni(NO3)2 (phase not stated): formation enthalpy -99.2 kcal/mol, or -0.478 eV/atom (298 K).", "Measured on NiN2O6 (Pa-3): volume 10.85 Å³/atom (diffraction)."], "notes_on_the_results": {"notes": ["The lowest orders that were compared lie within 1 meV per magnetic atom of each other, so in this method the crystal would order only below about 10 K, if at all, unless other pairs of spins couple more strongly.", "Through its 6 O, each Ni shares corners with 6 N. Through its 3 O, each N shares corners with 3 Ni.", "Another structure of this formula, one from the Materials Project in space group Pa-3, lies 5 meV per atom above the crystal, which counts as a tie, and its volume is about 3% larger.", "The magnetic order is undecided, since the lowest states are too close to rank with confidence.", "The gap depends on the order: in r²SCAN+U and on the same k-points, another state, with opposed spins and no net moment, has a gap that is 0.15 eV wider.", "Occupations of the d shells' natural orbitals, out of 1 for each spin, with U = 2.4 eV on Ni: Ni1, majority 1.00 × 2, 0.99 × 3 and minority 0.99 × 3, 0.13 × 2; Ni2, majority 1.00 × 2, 0.99 × 3 and minority 0.99 × 3, 0.14, 0.13.", "The band gap runs from the top of the valence bands at Γ in the majority spin to the bottom of the conduction bands at the zone-boundary point k = (0, 1, 0.5) in the other. The least direct gap within one spin lies at Γ. Here k is in the reciprocal axes of the conventional cell."]}, "run_times": {"relaxation_and_ground_state": ["The learned potential PET-OMat, first guess at the structure, which DFT may not use (36 atoms): 9 s on 4 vCPUs (Intel Xeon).", "r²SCAN+U single point, 13 runs (spin-polarised): from 6 s (36 atoms, 3×3×3 k-mesh, light settings) to 50 s (36 atoms, 128 k-points) on 16 vCPUs (AMD EPYC), summing to 3.7 min.", "r²SCAN+U single point, 2 runs (36 atoms, light settings): 11 s (3×3×3 k-mesh) and 15 s (16 k-points, spin-polarised) on 4 vCPUs (AMD EPYC).", "r²SCAN+U relaxation (36 atoms, 3×3×3 k-mesh, spin-polarised, 6 steps): 15 s on 16 vCPUs (AMD EPYC).", "r²SCAN+U single point with band energies, 2 runs (36 atoms, 128 k-points, spin-polarised): 24 s (bands at 8 k-points) and 32 s (bands at 26 k-points) on 16 vCPUs (AMD EPYC).", "Together these used 81 vCPU-minutes."]}}